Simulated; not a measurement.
{"formula": "Cs2HgPb", "space_group": "Cmcm", "property": "relaxed structure and formation energy", "method": {"name": "r²SCAN", "program": "our DFT code", "known_error": "On alloys and other crystals with few anions or none in our tests, it missed measured formation enthalpies by 0.05 eV per atom and volumes by 1.5% on average. Its competing phases and elements may have used any of our builds. Put on one zero, their energies agreed within 0.13 meV per atom in nine of ten, but about one magnetic run in fifty ended in another state."}, "notes": ["A learned potential took the relaxation's first steps, and DFT finished it. No distortion of lower symmetry was looked for, except any that an order of spins or orbitals brings, so the crystal may be unstable against one.", "The values with spin–orbit coupling rest on a further run, with no atom moved. All the others leave it out. In our tests on six compounds, our DFT code and VASP differed by 0.01 eV per atom on average in the coupling's effect on the formation energy.", "The hull is built from a list of measured and predicted phases of these elements, in the same method. Most of those were relaxed by a learned potential and then loosely by DFT, which in a few left the potential's cell as it was.", "Without spin–orbit coupling, which lowers free atoms of Tl, Pb, Bi and Po, the cohesive energy is too high.", "Our list of phases has no other structure of this formula, so none was compared.", "Without spin–orbit coupling, the gap in r²SCAN of a compound of Pb, Bi or Po can be far wider than the real one, as it is in PbTe and Bi₂Te₃."], "caution": "Some of these results are doubtful; see the notes after them.", "values": {"formation_energy_eV_per_atom": -0.333, "energy_above_hull_meV_per_atom": 0, "cohesive_energy_eV_per_atom": 1.49, "band_gap_eV": 0.59, "gap_is_direct": true, "least_direct_gap_eV": 0.59, "density_g_per_cm3": 5.82, "volume_Å3_per_atom": 48.04, "magnetic_order": "none", "formation_energy_with_spin_orbit_eV_per_atom": -0.365, "band_gap_with_spin_orbit_eV": 0.65, "least_direct_gap_with_spin_orbit_eV": 0.66, "dimensions_of_bonding": 3, "is_polar": false, "nearest_neighbours_Å": {"Hg–Pb": 2.86, "Cs–Hg": 3.95}, "neighbours": {"Cs": "2 Hg at 3.95 Å, 7 Cs at 4.05 to 4.74 Å and 4 Pb (1 at 4.07, 1 at 4.13 and 2 at 4.26 Å) [2 more Hg at 4.69 Å]", "Hg": "2 Pb at 2.86 Å (180° apart), 2 Hg at 3.69 Å and 4 Cs at 3.95 Å", "Pb": "2 Hg at 2.86 Å (80° apart) and 8 Cs (2 at 4.07, 2 at 4.13 and 4 at 4.26 Å)"}, "lowest_mixture_of_other_formulas": [{"formula": "CsHg", "space_group": "P-1", "share_of_atoms": 0.5, "formation_energy_eV_per_atom": -0.253, "structure_is_from": "the Materials Project"}, {"formula": "CsPb", "space_group": "I4_1/acd", "share_of_atoms": 0.5, "formation_energy_eV_per_atom": -0.406, "structure_is_by_analogy": true}], "energy_above_that_mixture_meV_per_atom": -3}, "structure": {"cell": {"a": 12.171, "b": 8.558, "c": 7.379}, "sites": [["Cs", "8g", 0.1663, 0.3321, 0.25], ["Hg", "4a", 0, 0, 0], ["Pb", "4c", 0, 0.745, 0.25]], "relaxed_in": "r²SCAN", "before_relaxation": {"source": "a calculated one from the Open Quantum Materials Database", "space_group": "Cmcm", "cell": {"a": 12.123, "b": 8.666, "c": 7.443}, "sites": [["Cs", "8g", 0.169, 0.336, 0.25], ["Hg", "4a", 0, 0, 0], ["Pb", "4c", 0, 0.7419, 0.25]]}}, "notes_on_the_results": {"notes": ["With a gap as narrow as this crystal's, r²SCAN can put the wrong valley lowest, as it does in Ge.", "The formation energy is relative to bcc Cs, solid Hg and fcc Pb.", "The relaxed crystal is itself among the listed phases, one from OQMD.", "No moments survive from a start with parallel spins.", "The band gap is direct, at Γ.", "Spin–orbit coupling changes the gap by at most a third, and on average narrows the direct gaps by under a third of the least one, so the bands are taken not to be inverted by it."]}, "run_times": {"relaxation_and_ground_state": ["The learned potential PET-MAD, first guess at the structure, which DFT may not use (8 atoms): 14 s on 4 vCPUs (AMD EPYC).", "Our DFT code, r²SCAN single point, 3 runs (8 atoms): from 12 s (36 k-points) to 20 s (128 k-points) on 4 vCPUs (Intel Xeon), summing to 50 s.", "Our DFT code, r²SCAN relaxation (8 atoms, 48 k-points, 6 steps): 26 s on 4 vCPUs (Intel Xeon).", "Our DFT code, r²SCAN relaxation (8 atoms, 5×5×5 k-mesh, 5 steps): 8 s on 16 vCPUs (AMD EPYC).", "Our DFT code, r²SCAN single point with band energies (8 atoms, 72 k-points, bands at 84 k-points): 7 s on 16 vCPUs (AMD EPYC).", "Our DFT code, r²SCAN single point with band energies (8 atoms, 72 k-points, bands at 4 k-points): 17 s on 4 vCPUs (Intel Xeon).", "Our DFT code, r²SCAN+SOC single point with band energies, 2 runs (8 atoms, 36 k-points): 10 s (bands at 12 k-points) and 24 s (with a search for the band edges over many further k-points) on 16 vCPUs.", "Together these used 20 vCPU-minutes."]}}